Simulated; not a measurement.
{"formula": "Cd2SnS4", "space_group": "I-4", "property": "relaxed structure and formation energy", "method": {"name": "r²SCAN+rVV10", "program": "dft"}, "notes": ["A learned potential took the relaxation's first steps, and DFT finished it. No distortion of lower symmetry was looked for, except any that an order of spins or orbitals brings, so the crystal may be unstable against one.", "The values with spin–orbit coupling rest on a further run, with no atom moved. All the others leave it out.", "The hull is built from a list of measured and predicted phases of these elements, in the same method. Most of those were relaxed by a learned potential and then loosely by DFT, which in a few left the potential's cell as it was.", "A label such as Cd1 counts that element's sites, in the structure's order.", "The formation energy is relative to hcp Cd, grey Sn and orthorhombic S₈.", "Our list of phases has no other structure of this formula, so none was compared.", "The gap in r²SCAN+rVV10 is typically 20 to 30% too narrow, by our tests."], "structure": {"cell": {"a": 5.589, "c": 11.254}, "sites": [["Cd", "2a", 0, 0, 0], ["Cd", "2c", 0, 0.5, 0.25], ["Sn", "2b", 0, 0, 0.5], ["S", "8g", 0.2153, 0.2626, 0.6319]], "relaxed_in": "r²SCAN+rVV10", "before_relaxation": {"source": "a calculated one from the Open Quantum Materials Database", "space_group": "I-4", "cell": {"a": 5.683, "c": 11.467}, "sites": [["Cd", "2a", 0, 0, 0], ["Cd", "2c", 0, 0.5, 0.25], ["Sn", "2b", 0, 0, 0.5], ["S", "8g", 0.2203, 0.2567, 0.6296]]}}, "values": {"formation_energy_eV_per_atom": -0.632, "energy_above_hull_meV_per_atom": 40, "cohesive_energy_eV_per_atom": 3.27, "band_gap_eV": 1.78, "gap_is_direct": true, "least_direct_gap_eV": 1.78, "density_g_per_cm3": 4.46, "volume_Å3_per_atom": 25.11, "magnetic_order": "none", "formation_energy_with_spin_orbit_eV_per_atom": -0.629, "band_gap_with_spin_orbit_eV": 1.76, "least_direct_gap_with_spin_orbit_eV": 1.76, "dimensions_of_bonding": 3, "is_polar": false, "nearest_neighbours_Å": {"Sn–S": 2.41, "Cd–S": 2.54}, "neighbours": {"Cd1": "4 S at 2.55 Å [CdS₄ tetrahedron]", "Cd2": "4 S at 2.54 Å [CdS₄ tetrahedron, angles 106 to 117°]", "Sn": "4 S at 2.41 Å [SnS₄ tetrahedron, angles 104 to 112°]", "S": "1 Sn at 2.41 Å and 2 Cd at 2.54 and 2.55 Å"}, "shortest_distances_of_other_pairs_Å": {"Cd–Sn": 3.95, "Cd–Cd": 3.97}, "lowest_mixture_of_other_formulas": [{"formula": "CdS", "space_group": "P6_3mc", "share_of_atoms": 0.571, "formation_energy_eV_per_atom": -0.786, "structure_is_from": "the Materials Project"}, {"formula": "SnS2", "space_group": "P-3m1", "share_of_atoms": 0.429, "formation_energy_eV_per_atom": -0.521, "structure_is_from": "the Materials Project"}], "energy_above_that_mixture_meV_per_atom": 40}, "notes_on_the_results": {"notes": ["Through its 4 S, each Cd shares corners with 4 Cd (Cd–S–Cd 102°) and 4 Sn. Through its 4 S, Sn shares corners with 8 Cd.", "The relaxed crystal is itself among the listed phases, one from OQMD.", "No moments survive from a start with parallel spins.", "The band gap is direct, at Γ."], "on_the_method": {"known_error": "On compounds with a large volume per atom in our tests, it missed measured formation enthalpies by 0.06 eV per atom and volumes by 1.7% on average. Its competing phases and elements may have used any of our builds. Put on one zero, their energies agreed within 0.13 meV per atom in nine of ten, but about one magnetic run in fifty ended in another state."}}, "run_times": {"relaxation_and_ground_state": ["The learned potential PET-MAD, first guess at the structure, which DFT may not use (7 atoms): 8 s on 4 vCPUs (Intel Xeon).", "r²SCAN+rVV10 single point, 3 runs (7 atoms): from 5 s (32 k-points) to 12 s (245 k-points) on 4 vCPUs (Intel Xeon), summing to 28 s.", "r²SCAN+rVV10 relaxation (7 atoms, 4×4×4 k-mesh, 6 steps): 15 s on 4 vCPUs (Intel Xeon).", "r²SCAN+rVV10 single point with band energies, 2 runs (7 atoms, 4×4×4 k-mesh): 6 s (bands at 3 k-points) and 11 s (bands at 49 k-points) on 4 vCPUs (Intel Xeon).", "r²SCAN+rVV10+SOC single point with band energies (7 atoms, 32 k-points, bands at 8 k-points): 13 s on 4 vCPUs (Intel Xeon).", "Together these used 5.4 vCPU-minutes."]}}